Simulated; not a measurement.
{"formula": "Ag2MnSiSe4", "space_group": "I-42m", "property": "magnetocrystalline anisotropy and orbital moments", "method": {"name": "r²SCAN with spin–orbit coupling, in the projected form, by second variation", "program": "dft", "known_error": "On insulators with first-row d³ or high-spin d⁵ ions in our tests, it missed the measured anisotropy by up to 0.35 meV per magnetic atom. On eight of those in the DFT code, second variation missed by up to 0.13 meV, which was half of that crystal's measured value, and gave the wrong sign for one with a tiny anisotropy. r²SCAN has no unique form for spins that can tilt. On 60 random magnets with small cells, in the DFT code but with older PAW data and coarser k-meshes, the spin–orbit part in its multicollinear form, which we trust less, differed from the projected form's by a median of 21%, and had the other sign for 6. In the projected form, second variation came within 10% of self-consistent runs for 56 of the 58 of those that had both."}, "notes": ["In the calculated order, spins are opposed in half of the Mn–Mn pairs at 5.69 Å and in half at 7.26 Å. The real crystal's pattern can be another.", "The anisotropy is for 0 K, and includes the dipolar energy. We haven't tested the orbital moments against measurements.", "The remaining notes are on the crystal's structure and ground state.", "Without a U, the gap in r²SCAN+rVV10 of a compound with moments on an open d shell can be several times too narrow.", "r²SCAN+rVV10 can choose the wrong magnetic order, or give one to a crystal that really has none."], "values": {"anisotropy_constant_MJ_per_m3": 0.12, "anisotropy_energy_meV_per_magnetic_atom": 0.15, "easy_axis": "[0 0.08 1]", "hard_axis": "[0 1 −0.02]", "direction_is_clear_of_the_known_error": false, "orbital_moments_μB": {"spins along [0 0.08 1]": {"Mn": 0.016}, "spins along a": {"Mn": 0.009}}}, "structure": {"cell": {"a": 5.687, "c": 12.095}, "sites": [["Ag", "4d", 0, 0.5, 0.25], ["Mn", "2a", 0, 0, 0], ["Si", "2b", 0, 0, 0.5], ["Se", "8i", 0.2301, 0.2301, 0.3887]], "relaxed_in": "r²SCAN+rVV10", "starting_structure": "a calculated one from the Alexandria database"}, "ground_state": {"method": "r²SCAN+rVV10", "program": "dft", "energy_above_hull_meV_per_atom": 43, "magnetic_order": "antiferromagnetic"}, "notes_on_the_results": {"notes": ["Spin–orbit coupling is added to the collinear state by second variation. In r²SCAN the spin moments within atomic spheres are Mn ±4.30 μB. Without spin–orbit coupling, and on a rough k-mesh, the gap is about 1.3 eV.", "The easiest direction comes out as [0 0.08 1]. Spins along a cost 0.149 meV per magnetic atom more, and along [0 1 −0.02], the hardest, 0.197. The barrier between the first two is K = 0.122 MJ/m³. In our tests on insulators semilocal functionals have missed by as much as this K, so which direction is easiest is in some doubt. The order has less symmetry than the crystal, and this is for the domain whose spins are reversed by the shortest step along b and kept by that along a.", "In meV per magnetic atom, the energy along a less that along [0 0.08 1] is made of +0.163 from spin–orbit coupling in second variation and −0.014 from the dipolar fields between the atoms (without a sample's shape). Half the change in each element's spin–orbit energy is Ag −0.015, Mn +0.090, Si +0.001, Se +0.088. That splits what two elements cause together equally between them, and would add up to the first part if second order were exact.", "Orbital moments are means over a site's atoms, projected on orthogonalised (Löwdin) atomic orbitals, in second variation, and positive where parallel to the atom's spin.", "The dipolar part is summed over the spin density of the run without spin–orbit coupling. It leaves out each atom's field on itself, taking an atom to be all the points that lie nearest to it. With touching spheres as the atoms, it would be −0.010 meV per magnetic atom, in place of −0.014.", "In its projected form, r²SCAN sees the spin density only along the direction that is being tested, so a tilt of the spins away from that direction has no exchange field.", "The finest k-mesh has 240 points, with a smearing of 0.05 eV. The directions are compared by their free energies at that smearing. The PAW data and the cutoff, of 528 eV, are the defaults of the DFT code.", "The remaining notes are on the crystal's structure and ground state.", "Another structure of this formula, one from the Materials Project in space group Pmn2_1, lies 17 meV per atom below the crystal."]}, "run_times": {"this_property": ["r²SCAN single point (16 atoms, 30 k-points, spin-polarised): 20 s on 8 vCPUs (Intel Xeon).", "NumPy and SciPy, dipolar sum over the spin density: 10 s on 8 vCPUs (Intel Xeon).", "r²SCAN single point with force-theorem magnetic anisotropy, continued from the converged state, 2 runs (16 atoms, 30 k-points, spin-polarised): 80 s and 3.9 min (240-point k-mesh for the non-self-consistent bands) on 8 vCPUs (Intel Xeon).", "Together these used 46 vCPU-minutes."]}}